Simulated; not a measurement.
{"formula": "Zr6ZnSn", "space_group": "Pm-3", "property": "relaxed structure and formation energy", "method": {"name": "r²SCAN", "program": "dft", "known_error": "On alloys and other crystals with few anions or none in our tests, it missed measured formation enthalpies by 0.05 eV per atom and volumes by 1.5% on average. Its competing phases and elements may have used any of our builds. Put on one zero, their energies agreed within 0.13 meV per atom in nine of ten, but about one magnetic run in fifty ended in another state."}, "notes": ["A learned potential took the relaxation's first steps, and DFT finished it. No distortion of lower symmetry was looked for, except any that an order of spins or orbitals brings, so the crystal may be unstable against one.", "The values with spin–orbit coupling rest on a further run, with no atom moved. All the others leave it out.", "The hull is built from a list of measured and predicted phases of these elements, in the same method. Most of those were relaxed by a learned potential and then loosely by DFT, which in a few left the potential's cell as it was.", "In our tests the cohesive energies of 22 transition metals missed by 0.4 eV per atom on average, and a compound carries its elements' errors in proportion.", "The states at the Fermi level are averaged over about 0.1 eV.", "The formation energy is relative to ω-Zr (lower in r²SCAN than its usual form), hcp Zn and grey Sn.", "Our list of phases has no other structure of this formula, so none was compared.", "r²SCAN puts grey tin, the reference for Sn, about 0.1 eV per atom too far below white tin, the metal (against the real difference in Mehl et al., arXiv:2010.07168). So a metal's formation energy can be about 0.1 eV too high for each Sn atom, as our fit to measured intermetallics also finds, with a wide scatter. That changes its energy above the hull only where elemental Sn is a competing phase."], "values": {"formation_energy_eV_per_atom": -0.251, "energy_above_hull_meV_per_atom": 44, "cohesive_energy_eV_per_atom": 5.11, "band_gap_eV": 0.0, "states_at_fermi_level_per_eV_per_atom": 1.02, "unenhanced_sommerfeld_coefficient_mJ_per_K2_per_mol_of_atoms": 2.4, "density_g_per_cm3": 7.03, "volume_Å3_per_atom": 21.58, "magnetic_order": "none", "formation_energy_with_spin_orbit_eV_per_atom": -0.251, "band_gap_with_spin_orbit_eV": 0.0, "states_at_fermi_level_with_spin_orbit_per_eV_per_atom": 1.02, "dimensions_of_bonding": 3, "is_polar": false, "nearest_neighbours_Å": {"Zr–Zr": 2.73, "Zr–Zn": 3.1, "Zr–Sn": 3.12}, "neighbours": {"Zr": "10 Zr (1 at 2.73, 1 at 2.84 and 8 at 3.41 Å), 2 Zn at 3.10 Å and 2 Sn at 3.12 Å", "Zn": "12 Zr at 3.10 Å [icosahedron]", "Sn": "12 Zr at 3.12 Å [icosahedron]"}, "lowest_mixture_of_other_formulas": [{"formula": "Zr", "share_of_atoms": 0.458}, {"formula": "Zr5ZnSn3", "space_group": "P6_3/mcm", "share_of_atoms": 0.375, "formation_energy_eV_per_atom": -0.644, "structure_is_from": "the Materials Project"}, {"formula": "ZrZn", "space_group": "Pm-3m", "share_of_atoms": 0.167, "formation_energy_eV_per_atom": -0.322, "structure_is_from": "the Materials Project"}], "energy_above_that_mixture_meV_per_atom": 44}, "structure": {"cell": {"a": 5.569}, "sites": [["Zr", "6f", 0.2453, 0, 0.5], ["Zn", "1a", 0, 0, 0], ["Sn", "1b", 0.5, 0.5, 0.5]], "relaxed_in": "r²SCAN", "before_relaxation": {"source": "a calculated one from the Alexandria database", "space_group": "Pm-3", "cell": {"a": 5.581}, "sites": [["Zr", "6f", 0.2461, 0, 0.5], ["Zn", "1a", 0, 0, 0], ["Sn", "1b", 0.5, 0.5, 0.5]]}}, "notes_on_the_results": {"notes": ["The relaxed crystal is itself among the listed phases, one from Alexandria.", "No lower state came from starting with parallel or opposed spins. The first, coarse run had moments, which died in the relaxation."]}, "run_times": {"relaxation_and_ground_state": ["The learned potential PET-MAD, first guess at the structure, which DFT may not use (8 atoms): 13 s on 4 vCPUs (AMD EPYC).", "r²SCAN single point, 11 runs (8 atoms): from 7 s (54 k-points, spin-polarised) to 33 s (250 k-points, spin-polarised, light settings) on 4 vCPUs (AMD EPYC), summing to 3.0 min.", "r²SCAN single point, 6 runs (16 atoms, spin-polarised, light settings): from 9 s (5×5×5 k-mesh) to 21 s (128 k-points) on 16 vCPUs (AMD EPYC), summing to 81 s.", "r²SCAN relaxation, 2 runs (8 atoms, 250 k-points, spin-polarised, 5 steps): 12 s each on 16 vCPUs (AMD EPYC).", "r²SCAN single point with band energies (8 atoms, 250 k-points, bands at 98 k-points): 15 s on 4 vCPUs (AMD EPYC).", "r²SCAN single point with density of states (8 atoms, 108 k-points, 864-point k-mesh for the density of states): 10 s on 4 vCPUs (AMD EPYC).", "r²SCAN+SOC single point with density of states (8 atoms, 108 k-points, 864-point k-mesh for the density of states): 10 s on 16 vCPUs (AMD EPYC).", "Together these used 45 vCPU-minutes."]}}